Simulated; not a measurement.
{"formula": "Y2Ti2O7", "space_group": "Fd-3m", "property": "surface energy and band edges", "of": {"face": "(1 1 0)", "terminations": ["2 O, with YTi at 0.32 Å beneath it as cut", "YTiO3, with 2 O at 1.46 Å beneath it as cut"]}, "method": {"name": "r²SCAN on a slab", "program": "dft"}, "notes": ["The cut breaks 11.1 Y–O (2.19 to 2.48 Å) and 8.3 Ti–O (1.96 Å) bonds per nm², for the two new faces together.", "The slab's two sides differ, so its energy and stress are their means, and any pair of numbers is in the order of the terminations.", "The slab is bare and stoichiometric. A learned potential (PET-OMat) chose its cut.", "The remaining notes are on the crystal's structure and ground state.", "A real form can lie above another if it is made at high pressure or temperature. DFT can also misrank two forms, as r²SCAN puts rutile above anatase, and hcp Co above bcc.", "In a wide-gap oxide of Ti, V, Nb, Ta, Mo or W, the gap in r²SCAN is typically 0 to 15% below the measured edge of absorption, by our tests."], "caution": "Some of these results are doubtful; see the notes after them.", "values": {"mean_surface_energy_J_per_m2": null, "ionisation_energy_eV": null, "electron_affinity_eV": null}, "structure": {"origin_choice": 2, "cell": {"a": 10.095}, "sites": [["Y", "16c", 0, 0, 0], ["Ti", "16d", 0.5, 0.5, 0.5], ["O", "8a", 0.125, 0.125, 0.125], ["O", "48f", 0.4204, 0.125, 0.125]], "relaxed_in": "r²SCAN", "starting_structure": "a measured one from the Crystallography Open Database", "slab": {"atoms": 110, "thickness_A": 17.8, "surface_cell": {"a": 7.14, "b": 10.09, "gamma": 90.0}}}, "ground_state": {"method": "r²SCAN", "program": "dft", "energy_above_hull_meV_per_atom": 9, "magnetic_order": "none"}, "notes_on_the_results": {"notes": ["As cut, the slab has an electric field inside, from a polar cut or from charge that passes between its sides, and it wasn't relaxed. Another termination of this face needn't have one. Such a field tilts a slab's levels, and makes its energy depend on its thickness. So its figures are unreliable, and none is given as a value.", "The remaining notes are on the crystal's structure and ground state.", "The crystal lies 9 meV per atom above another structure of this formula, one built by analogy with a form of Nd₂Ti₂O₇, in space group P2_1."], "on_the_method": {"known_error": "None applies, since it gives no value."}}, "run_times": {"this_property": ["The learned potential PET-OMat, first guess at the structure, which DFT may not use (22 atoms): 8 s on 4 vCPUs (Intel Xeon).", "The learned potential PET-OMat, screening and relaxations of candidate slabs, 6 runs: from 1.9 min (at most 128 atoms, 1 face) to 11 min (at most 200 atoms, 1 face) on 16 vCPUs (AMD EPYC), summing to 28 min.", "r²SCAN single point, 16 runs: from 14 s (22 atoms, 99 k-points) to 20 min (110 atoms, 48 k-points, cell with vacuum) on 16 vCPUs (AMD EPYC), summing to 71 min.", "r²SCAN single point, 6 runs: from 8 s (22 atoms, 45 k-points) to 86 s (66 atoms, 4 k-points, cell with vacuum) on 4 vCPUs (AMD EPYC), summing to 3.5 min.", "r²SCAN single point, 3 runs (cell with vacuum): from 15 min (132 atoms, 40 k-points) to 64 min (176 atoms, 32 k-points) on 32 vCPUs (AMD EPYC), summing to 2.0 h.", "r²SCAN relaxation in a fixed cell, 4 runs (cell with vacuum): from 4.1 min (66 atoms, 9 k-points, 9 steps) to 27 min (110 atoms, 6 k-points, 13 steps) on 16 vCPUs (AMD EPYC), summing to 49 min.", "r²SCAN single point with band energies, 2 runs (cell with vacuum): 4.2 min (88 atoms, 9 k-points, bands at 16 k-points) and 8.5 min (110 atoms, 6 k-points, bands at 14 k-points) on 16 vCPUs (AMD EPYC).", "r²SCAN single point with band energies (22 atoms, 3×3×3 k-mesh, bands at 1 k-point): 6 s on 4 vCPUs (AMD EPYC).", "HSE06 single point with band energies (22 atoms, 3×3×3 k-mesh, bands at 3 k-points): 31 s on 16 vCPUs (AMD EPYC).", "HSE06 single point, 2 runs (66 atoms, 4 k-points, cell with vacuum): 13 to 24 min each on 16 vCPUs (AMD EPYC).", "Together these used 117 vCPU-hours.", "These runs were for 7 cuts of its faces together."]}}